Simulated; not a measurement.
{"formula": "TlHg6Se4Br5", "space_group": "I4/m", "property": "refractive index and optical absorption", "method": {"name": "r²SCAN+rVV10 by independent particles, moved to HSE06's gap, without excitons, local fields, phonons or spin–orbit coupling", "program": "dft", "known_error": "In our tests on 54 crystals with direct gaps over 1.2 eV, it missed the refractive index measured below the gap by 3% on average, while Abbe numbers were about a quarter too high, and absorption near the edge was often only half the measured."}, "notes": ["If p, d or f levels of Tl and Hg form a band edge, spin–orbit coupling mixes them, which can brighten a weak or forbidden transition, though not one that parity forbids.", "The onsets share the error of HSE06's gap. In our tests on 150 semiconductors to which it gave 1 to 4 eV, HSE06 missed the measured gap by 0.3 eV on average, and was up to about 1 eV too narrow in ionic ones.", "In our tests on five halides of Tl or Pb, HSE06's gap with the coupling was 0.4 to 1.0 eV narrower than the measured one.", "The remaining notes are on the crystal's structure and ground state.", "Without spin–orbit coupling, the gap in r²SCAN+rVV10 of a halide of Tl or Pb is typically about 10% too narrow."], "structure": {"cell": {"a": 14.535, "c": 8.727}, "sites": [["Tl", "4d", 0, 0.5, 0.25], ["Hg", "8h", 0.1385, 0.2386, 0], ["Hg", "16i", 0.0396, 0.8229, 0.2667], ["Se", "16i", 0.1319, 0.2068, 0.2843], ["Br", "2a", 0, 0, 0], ["Br", "2b", 0, 0, 0.5], ["Br", "8h", 0.0662, 0.6873, 0], ["Br", "8h", 0.1653, 0.4342, 0]], "relaxed_in": "r²SCAN+rVV10", "starting_structure": "a calculated one from the Materials Project"}, "values": {"refractive_index_at_long_wavelengths": 2.46, "electronic_permittivity": 6.06, "refractive_index_at_589_nm": 2.64, "refractive_index_at_589_nm_by_polarisation": {"across c": 2.65, "along c": 2.62}, "birefringence_at_long_wavelengths": 0.019, "birefringence_at_589_nm": 0.027, "abbe_number": 10, "onset_of_direct_absorption_at_1_per_μm_eV": 3.12, "onset_above_band_gap_eV": 0.51, "onset_of_direct_absorption_at_10_per_μm_eV": 3.4, "direct_absorption_at_589_nm_per_μm": 0, "efficiency_of_an_ideal_solar_cell_0.5_μm_thick_by_direct_absorption_percent": 3.3}, "ground_state": {"method": "r²SCAN+rVV10", "program": "dft", "energy_above_hull_meV_per_atom": 1, "magnetic_order": "none"}, "notes_on_the_results": {"notes": ["Every transition is moved up by 0.61 eV, which makes the least direct gap 2.78 eV, as in HSE06. The band gap in HSE06 is 2.61 eV, and without phonons nothing is absorbed between the two.", "The transition across r²SCAN+rVV10's least direct gap, at Γ, is weak: its Kane energy 2|p|²/m is 0.03 eV, as a mean over polarisations (0.00 across c and 0.08 along c). The first transition at that point whose mean Kane energy is 1 eV or more lies 0.41 eV higher.", "Direct absorption that is under 1 per μm, but can still matter in a thick piece, begins at the least direct gap of 2.78 eV.", "The polarisations' onsets lie close together: their spread, from where one reaches 1 per μm to where all do, is 0.05 eV.", "Up to 10 eV, the mean ε₂, smoothed by 0.1 eV, has a peak of 9.9 at 5.0 eV.", "Sunlight (AM1.5G) offers 4.9 mA/cm² above the band gap of 2.61 eV, of which a film 500 nm thick on a mirror, with no reflection at its front, absorbs 1.6 by direct transitions. With only the radiative loss of a perfect absorber with that gap, a film's efficiency would be 3.3%."]}, "run_times": {"this_property": ["HSE06 single point with band energies (32 atoms, 2×2×2 k-mesh, bands at 1 k-point): 22 s on 32 vCPUs (AMD EPYC).", "r²SCAN+rVV10 single point with independent-particle optics (32 atoms, 24 k-points, 394 bands, k·p interpolation between the k-points): 66 s on 16 vCPUs (AMD EPYC).", "r²SCAN+rVV10 single point with independent-particle optics (32 atoms, 24 k-points, 1 k-point for the optics, 59 empty bands): 67 s on 16 vCPUs (Intel Xeon).", "Together these used 47 vCPU-minutes."]}}